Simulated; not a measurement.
{"formula": "La2CuGa7", "space_group": "P-4m2", "property": "relaxed structure and formation energy", "method": {"name": "r²SCAN", "program": "dft", "known_error": "On alloys and other crystals with few anions or none in our tests, it missed measured formation enthalpies by 0.05 eV per atom and volumes by 1.5% on average. Its competing phases and elements may have used any of our builds. Put on one zero, their energies agreed within 0.13 meV per atom in nine of ten, but about one magnetic run in fifty ended in another state."}, "notes": ["A learned potential took the relaxation's first steps, and DFT finished it. No distortion of lower symmetry was looked for, except any that an order of spins or orbitals brings, so the crystal may be unstable against one.", "The hull is built from a list of measured and predicted phases of these elements, in the same method. Most of those were relaxed by a learned potential and then loosely by DFT, which in a few left the potential's cell as it was.", "In our tests the cohesive energies of 22 transition metals missed by 0.4 eV per atom on average, and a compound carries its elements' errors in proportion.", "The states at the Fermi level are averaged over about 0.1 eV.", "A label such as Ga1 counts that element's sites, in the structure's order.", "The formation energy is relative to double hcp La, fcc Cu and α-Ga."], "values": {"formation_energy_eV_per_atom": -0.58, "energy_above_hull_meV_per_atom": 16, "cohesive_energy_eV_per_atom": 3.74, "band_gap_eV": 0.0, "states_at_fermi_level_per_eV_per_atom": 0.18, "unenhanced_sommerfeld_coefficient_mJ_per_K2_per_mol_of_atoms": 0.42, "density_g_per_cm3": 7.01, "volume_Å3_per_atom": 19.66, "magnetic_order": "none", "dimensions_of_bonding": 3, "is_polar": false, "nearest_neighbours_Å": {"Ga–Ga": 2.49, "Cu–Ga": 2.53, "La–Ga": 3.31}, "neighbours": {"La": "14 Ga at 3.31 to 3.44 Å and 2 Cu at 3.34 Å", "Cu": "8 Ga (4 at 2.53 and 4 at 3.07 Å) and 4 La at 3.34 Å [distorted cuboctahedron]", "Ga1": "4 Ga at 2.53 Å, 4 Cu at 3.07 Å and 4 La at 3.34 Å [distorted cuboctahedron]", "Ga2 and Ga3": "8 Ga (4 at 2.59 and 4 at 3.07 Å) and 4 La at 3.44 Å [distorted cuboctahedron]", "Ga4": "5 Ga (1 at 2.49 and 4 at 2.59 Å) and 4 La at 3.32 Å", "Ga5": "3 Ga (1 at 2.49 and 2 at 2.53 Å), 2 Cu at 2.53 Å and 4 La at 3.31 Å"}, "lowest_mixture_of_other_formulas": [{"formula": "LaGa3", "space_group": "C2/m", "share_of_atoms": 0.4, "formation_energy_eV_per_atom": -0.682, "structure_is_by_analogy": true}, {"formula": "LaCuGa3", "space_group": "I4mm", "share_of_atoms": 0.333, "formation_energy_eV_per_atom": -0.608}, {"formula": "LaCuGa6", "space_group": "P4/mmm", "share_of_atoms": 0.267, "formation_energy_eV_per_atom": -0.433, "structure_is_from": "Alexandria"}], "energy_above_that_mixture_meV_per_atom": 11}, "structure": {"cell": {"a": 4.347, "c": 10.406}, "sites": [["La", "2g", 0, 0.5, 0.2442], ["Cu", "1a", 0, 0, 0], ["Ga", "1b", 0.5, 0.5, 0], ["Ga", "1c", 0.5, 0.5, 0.5], ["Ga", "1d", 0, 0, 0.5], ["Ga", "2g", 0, 0.5, 0.6359], ["Ga", "2g", 0, 0.5, 0.8747]], "relaxed_in": "r²SCAN", "before_relaxation": {"source": "a calculated one from the Alexandria database", "space_group": "P-4m2", "cell": {"a": 4.388, "c": 10.465}, "sites": [["La", "2g", 0, 0.5, 0.2431], ["Cu", "1a", 0, 0, 0], ["Ga", "1b", 0.5, 0.5, 0], ["Ga", "1c", 0.5, 0.5, 0.5], ["Ga", "1d", 0, 0, 0.5], ["Ga", "2g", 0, 0.5, 0.637], ["Ga", "2g", 0, 0.5, 0.8756]]}}, "notes_on_the_results": {"notes": ["The crystal lies 16 meV per atom above another structure of this formula, one built by analogy with a form of La₂CuAl₇, in space group P4mm. That structure has a formation energy of −0.595 eV per atom and 19.7 Å³ per atom, and is listed with 10 atoms in its primitive cell. On its own mesh of k-points, that structure's gap is zero in r²SCAN.", "No lower state came from starting with parallel spins.", "It has no gap, as the valence and conduction bands overlap, by at least 0.50 eV."]}, "run_times": {"relaxation_and_ground_state": ["The learned potential PET-MAD, first guess at the structure, which DFT may not use (10 atoms): 17 s on 4 vCPUs (Intel Xeon).", "r²SCAN single point, 5 runs (10 atoms): from 15 s (192 k-points, light settings) to 38 s (432 k-points) on 4 vCPUs (Intel Xeon), summing to 2.2 min.", "r²SCAN relaxation (10 atoms, 196 k-points, 5 steps): 32 s on 4 vCPUs (Intel Xeon).", "r²SCAN single point with band energies, 2 runs (10 atoms, 256 k-points): 20 s (bands at 357 k-points) and 22 s (bands at 115 k-points) on 16 vCPUs.", "r²SCAN single point with band energies, 2 runs (10 atoms, 256 k-points, bands at 16 k-points): 26 to 27 s each on 4 vCPUs (Intel Xeon).", "Together these used 27 vCPU-minutes."]}}